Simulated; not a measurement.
{"formula": "Ba6PtAs2N", "space_group": "P2_1/c", "property": "band gap", "method": {"name": "HSE06, without phonons or spin–orbit coupling", "program": "dft", "known_error": "We have no test on such magnets, and in our tests on 44 magnetic insulators of 3d metals HSE06 missed the measured gap by 0.7 eV on average."}, "notes": ["The least direct gap is taken within one spin.", "HSE06's band edges were sought on its k-mesh, at points where the ground state's bands lie at or near their edges, and where its own levels pointed to a narrower gap. So a place that symmetry doesn't fix is usually taken from those bands, and is only rough.", "HSE06 with spin–orbit coupling isn't set up here for magnets.", "Spin–orbit coupling, which is left out, may change this gap.", "Coordinates of k are in the reciprocal axes of the conventional cell."], "caution": "The crystal's structure or ground state is in some doubt; see the notes after the results.", "structure": {"cell": {"a": 7.549, "b": 8.34, "c": 13.184, "beta": 124.51}, "sites": [["Ba", "4e", 0.1418, 0.1757, 0.4406], ["Ba", "4e", 0.2727, 0.7045, 0.4403], ["Ba", "4e", 0.3894, 0.0463, 0.267], ["Pt", "2a", 0, 0, 0], ["As", "4e", 0.2119, 0.0881, 0.75], ["N", "2d", 0.5, 0, 0.5]], "relaxed_in": "r²SCAN+rVV10", "starting_structure": "a calculated one from the Alexandria database"}, "values": {"band_gap_eV": 0.05, "gap_type": "indirect, but nearly direct", "valence_top_at": "near k = (0.18, 0, −0.64)", "conduction_bottom_at": "near k = (0.13, 0, −0.51)", "least_direct_gap_eV": 0.06, "least_direct_gap_at": "near k = (0.14, 0, −0.54)", "band_gap_with_spin_orbit_eV": null}, "ground_state": {"method": "r²SCAN+rVV10", "program": "dft", "energy_above_hull_meV_per_atom": 63, "band_gap_eV": 0.0, "band_gap_with_spin_orbit_eV": 0.0, "magnetic_order": "ferromagnetic", "kind_of_order_is_decided_in_this_method": false}, "notes_on_the_results": {"notes": ["At their nearest, the two edges' k-points lie 0.06 Å⁻¹ apart.", "Both edges belong to the majority spin.", "The remaining notes are on the crystal's structure and ground state.", "The magnetic order is undecided, since a rougher run with opposed spins, which are slight within the atomic spheres, ended near or below parallel spins and wasn't followed up. DFT often gives a metal weak moments that the real one lacks, so this one's may not be real.", "The ground state's bands, in r²SCAN+rVV10, touch or overlap only slightly, and that functional can close a real gap."]}, "run_times": {"this_property": ["HSE06 single point with band energies, 4 runs (20 atoms, 18 k-points, spin-polarised): from 87 s (bands at 14 k-points) to 1.7 min (bands at 11 k-points) on 32 vCPUs (Intel Xeon), summing to 6.1 min.", "PBEsol+U single point (20 atoms, 4 k-points, spin-polarised): 14 s on 4 vCPUs (Intel Xeon).", "HSE06 single point (20 atoms, 18 k-points, spin-polarised): 68 s on 32 vCPUs (Intel Xeon).", "Together these used 3.9 vCPU-hours."]}}